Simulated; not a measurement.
{"formula": "BaSn2VCl8", "space_group": "P-1", "property": "refractive index and optical absorption", "method": {"name": "r²SCAN+U+rVV10 by independent particles, moved to HSE06's gap, without excitons, local fields, phonons or spin–orbit coupling", "program": "dft", "known_error": "We have no test on magnets, and in our tests on 54 other crystals with direct gaps over 1.2 eV, it missed the refractive index measured below the gap by 3% on average."}, "notes": ["In a magnet one shift for all transitions is crude, and those within an ion's own shell, which colour many such crystals, are missing. Local fields would lower the index and the absorption most for light polarised perpendicular to its layers. In our tests on four layered semiconductors, that index less the one within the layers was 0.2 to 0.6 too high, so a large birefringence may be half the real one, and a small one many times too small or of the wrong sign.", "Spin–orbit coupling, which is left out, narrows the band gap by an estimated 0.05 eV, and may move the onsets by as much.", "The onsets share the error of HSE06's gap. In our tests on 44 magnetic insulators of 3d metals, HSE06 missed the measured gap, mostly an edge of absorption, by 0.7 eV on average, and was usually too wide.", "The remaining notes are on the crystal's structure and ground state.", "In our tests on five chlorides and bromides, the gap in r²SCAN with a U was up to 1.5 eV too narrow.", "r²SCAN+U+rVV10 can choose the wrong magnetic order, or give one to a crystal that really has none."], "caution": "The crystal's structure or ground state is in some doubt; see the notes after the results.", "values": {"refractive_index_at_long_wavelengths": 2.0, "electronic_permittivity": 4.01, "refractive_index_at_589_nm": 2.07, "refractive_index_at_589_nm_by_polarisation": {"at 51° from b": 2.03, "at 47° from b": 2.06, "at 24° from c": 2.11}, "birefringence_at_long_wavelengths": 0.065, "birefringence_at_589_nm": 0.078, "abbe_number": 21, "onset_of_direct_absorption_at_1_per_μm_eV": 3.48, "onset_above_band_gap_eV": 0.25, "onset_of_direct_absorption_at_10_per_μm_eV": 4.79, "direct_absorption_at_589_nm_per_μm": 0, "efficiency_of_an_ideal_solar_cell_0.5_μm_thick_by_direct_absorption_percent": 1.5}, "structure": {"cell": {"a": 5.857, "b": 7.024, "c": 7.978, "alpha": 90.02, "beta": 105.73, "gamma": 93.97}, "sites": [["Ba", "1a", 0, 0, 0], ["Sn", "2i", 0.5217, 0.5922, 0.2824], ["V", "1b", 0, 0, 0.5], ["Cl", "2i", 0.2111, 0.2272, 0.3459], ["Cl", "2i", 0.1374, 0.7293, 0.3576], ["Cl", "2i", 0.3585, 0.0407, 0.7633], ["Cl", "2i", 0.2547, 0.6141, -0.0272]], "relaxed_in": "r²SCAN+U+rVV10 (U = 1 eV on V)", "starting_structure": "a calculated one from the Alexandria database"}, "ground_state": {"method": "r²SCAN+U+rVV10", "program": "dft", "energy_above_hull_meV_per_atom": 52, "magnetic_order": "antiferromagnetic"}, "notes_on_the_results": {"notes": ["Every transition is moved up by 0.78 eV, which makes the least direct gap 3.26 eV, as in HSE06. The band gap in HSE06 is 3.22 eV, and without phonons nothing is absorbed between the two.", "The transition across r²SCAN+U+rVV10's least direct gap is forbidden or nearly so: its Kane energy 2|p|²/m is under 0.01 eV. The first transition at that point whose mean Kane energy is 1 eV or more lies 1.74 eV higher.", "Some polarisation reaches 1 per μm at 3.43 eV, and at 3.69 eV all of them do, a spread of 0.26 eV. The first polarisation lies at 47° from a and the last at 50° from b, 80° apart.", "Up to 10 eV, the mean ε₂, smoothed by 0.1 eV, has a peak of 5.5 at 6.8 eV.", "The remaining notes are on the crystal's structure and ground state.", "The crystal's relaxation moved far from the starting structure."]}, "run_times": {"this_property": ["HSE06 single point with band energies (24 atoms, 18 k-points, bands at 7 k-points, spin-polarised): 66 s on 32 vCPUs (Intel Xeon).", "r²SCAN+U+rVV10 single point with independent-particle optics (24 atoms, 84 k-points, 240 bands, k·p interpolation between the k-points, spin-polarised): 4.7 min on 16 vCPUs (Intel Xeon).", "r²SCAN+U+rVV10 single point with independent-particle optics (24 atoms, 84 k-points, 1 k-point for the optics, 63 empty bands, spin-polarised): 1.9 min on 16 vCPUs (Intel Xeon).", "Together these used 2.3 vCPU-hours."]}}